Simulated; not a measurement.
{"formula": "Ba2CuGa2", "space_group": "C2/m", "property": "plasma frequency and Fermi velocity", "method": {"name": "r²SCAN", "program": "The DFT code and BoltzTraP2 26.3.1", "known_error": "In our tests on 28 metals, its plasma frequencies missed the measured ones by 13% in the median and were mostly too high, most of all in the magnets Fe and FeSn, at 1.7 and 2.6 times the measured."}, "notes": ["BoltzTraP2 interpolated the bands from 574 irreducible k-points. The sums over the Fermi surface are at 300 K, without spin–orbit coupling. The plasma frequency is Drude's, unscreened. All electrons are taken to have one mean free path λ, which isn't calculated. Correlations that make electrons heavier are left out."], "values": {"plasma_frequency_eV": 2.44, "rms_fermi_velocity_1e5_m_per_s": 3.26, "resistivity_times_mean_free_path_1e-16_ohm_m2": 30.1, "lowest_plasma_frequency_eV": 2.21, "highest_plasma_frequency_eV": 2.79, "resistivity_times_mean_free_path_along_best_axis_1e-16_ohm_m2": 25.7, "resistivity_times_mean_free_path_along_worst_axis_1e-16_ohm_m2": 33.8}, "structure": {"cell": {"a": 10.934, "b": 5.182, "c": 10.994, "beta": 115.54}, "sites": [["Ba", "4i", 0.0908, 0, 0.3694], ["Ba", "4i", 0.3177, 0, 0.8279], ["Cu", "4i", 0.3524, 0, 0.1414], ["Ga", "4i", 0.0995, 0, 0.9633], ["Ga", "4i", 0.4057, 0, 0.3865]], "relaxed_in": "r²SCAN", "starting_structure": "a calculated one from the Alexandria database"}, "ground_state": {"method": "r²SCAN", "program": "dft", "energy_above_hull_meV_per_atom": 111, "magnetic_order": "none"}, "notes_on_the_results": {"notes": ["The plasma frequency is 2.79 eV at 5° from the normal to the bc plane, 2.29 along b and 2.21 at 5° from c, with a root mean square of 2.44. On their own k-mesh, these sums have 0.60 states per eV and atom at the Fermi level.", "The resistivity times λ is 25.7 × 10⁻¹⁶ Ω m² at 6° from the normal to the bc plane, 32.1 along b and 33.8 at 6° from c, with a harmonic mean of 30.1."]}, "run_times": {"this_property": ["r²SCAN single point with band energies, 5 runs (10 atoms, 192 k-points): from 14 s (bands at 82 k-points) to 33 s (bands at 574 k-points) on 16 vCPUs (AMD EPYC), summing to 2.1 min.", "BoltzTraP2, band interpolation and Boltzmann transport, 3 runs (10 atoms, 6 bands): from 2 s (82 irreducible k-points) to 3 s (574 irreducible k-points) on 4 vCPUs (AMD EPYC), summing to 7 s.", "Together these used 34 vCPU-minutes."]}}